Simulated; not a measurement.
{"formula": "Ni5Ir", "space_group": "Amm2", "property": "Mössbauer parameters", "of": {"nucleus": "193Ir"}, "method": {"name": "r²SCAN", "program": "dft", "known_error": "These runs use the DFT code's usual PAW data, as the ground state did."}, "notes": ["The hyperfine field rests on the calculated magnetic order, leaves out its orbital and dipolar parts, which can be as large, and isn't given as a value. It has hardly been tested at this nucleus, and may be several times off.", "Spin–orbit coupling is left out, which can move the gradients at and beside Ir. In our tests it moved some heavy elements' by next to nothing, and Bi's in Bi₂Se₃ by over half.", "The gradients are those of the magnetic state, whose order, uneven filling of the orbitals or slight distortion can give a site a gradient or an asymmetry that the structure's symmetry forbids.", "The remaining notes are on the crystal's structure and ground state.", "The magnetic orders were compared without spin–orbit coupling, which is strong on Ir, and can change which is lowest.", "r²SCAN can give a metal moments that are too large, or that the real one lacks, and can choose the wrong order."], "structure": {"cell": {"a": 4.107, "b": 2.55, "c": 12.996}, "sites": [["Ni", "2a", 0, 0, 0], ["Ni", "2a", 0, 0, 0.3245], ["Ni", "2a", 0, 0, 0.6598], ["Ni", "2b", 0.5, 0, 0.2161], ["Ni", "2b", 0.5, 0, 0.5548], ["Ir", "2b", 0.5, 0, 0.885]], "relaxed_in": "r²SCAN", "starting_structure": "a calculated one from the Alexandria database"}, "values": {"sites": {"Ir": {"isomer_shift_mm_per_s": 1.08, "quadrupole_splitting_mm_per_s": -1.11, "Vzz_1e21_V_per_m2": -7.18, "asymmetry": 0.04, "Vzz_axis": "along b (towards a neighbouring Ir)", "contact_hyperfine_field_T": null}}}, "ground_state": {"method": "r²SCAN", "program": "dft", "energy_above_hull_meV_per_atom": 61, "magnetic_order": "ferromagnetic"}, "notes_on_the_results": {"notes": ["The parameters are for atoms at rest. Velocities are for the γ ray of 73 keV. The splitting has the sign of eQVzz, for the ground level's tabulated quadrupole moment Q of +751 mb (Stone, IAEA, INDC(NDS)-0833, 2021).", "At Ir the calculation gives a contact hyperfine field of −29.4 T, counted as positive along the crystal's net spin moment.", "By Löwdin's projections in the DFT code, Ir's d orbitals hold 8.03 electrons, and dxy + dx²−y² − (dxz + dyz)/2 − dz² is +0.11, with z along the axis of Vzz. These counts move charge from anions to cations, so they compare only between sites with like neighbours, and to about 0.03 electron. A positive imbalance makes Vzz more positive, but uneven p orbitals, which aren't counted, often outweigh it.", "The isomer shift is against Ir metal, from the density at the nucleus by a straight line that is fitted to the measured shifts of 7 sites. So few sites make the known error itself unsure, and five of them are complex ions, which we calculated in salts of our own choice.", "The remaining notes are on the crystal's structure and ground state.", "Another structure of this formula, one from Alexandria in space group C2/m, lies 46 meV per atom below the crystal."]}, "run_times": {"this_property": ["r²SCAN single point with electric field gradients (6 atoms, 6,000 k-points, spin-polarised): 2.3 min on 16 vCPUs (Intel Xeon).", "r²SCAN single point with electric field gradients on a coarser k-mesh as a check (6 atoms, 2,880 k-points, spin-polarised): 2.5 min on 16 vCPUs (Intel Xeon).", "r²SCAN single point (6 atoms, 1,280 k-points, spin-polarised): 6.5 min on 4 vCPUs (Intel Xeon).", "Together these used 1.7 vCPU-hours."]}}